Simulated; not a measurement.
{"formula": "Hf2PdAl3", "space_group": "P6_3/mmc", "property": "a calculation that gave no result", "of": {"calculation": "the spins' linear response", "settings": {"transition": "Curie", "functional": "r2SCAN"}}, "method": {"name": "the spins' linear response, for the crystal as relaxed in r²SCAN", "program": "dft"}, "caution": "The crystal's structure or ground state is in some doubt; see the notes after the results.", "structure": {"cell": {"a": 5.304, "c": 8.315}, "sites": [["Hf", "4f", "1/3", "2/3", 0.0672], ["Pd", "2a", 0, 0, 0], ["Al", "6h", 0.8304, 0.6608, 0.25]], "relaxed_in": "r²SCAN", "starting_structure": "a calculated one from the Materials Project"}, "ground_state": {"method": "r²SCAN", "program": "dft", "energy_above_hull_meV_per_atom": 0, "magnetic_order": "ferromagnetic", "kind_of_order_is_decided_in_this_method": false}, "notes_on_the_results": {"notes": ["The calculation in r²SCAN gave no ordering temperature. The response couldn't be completed, as happens where a moment dies on the finer mesh or the state is unstable, so there are no values.", "The remaining notes are on the crystal's structure and ground state.", "The magnetic order is undecided, since the lowest states are too close to rank with confidence. DFT often gives a metal weak moments that the real one lacks, so this one's may not be real."]}, "run_times": {"this_calculation": ["r²SCAN single point (12 atoms, 100 k-points, spin-polarised, light settings): 24 s on 4 vCPUs (AMD EPYC).", "r²SCAN single point with exchange couplings, stopped by an error (12 atoms, 600 k-points, spin-polarised): 49 s on 16 vCPUs (AMD EPYC).", "Together these used 15 vCPU-minutes."]}}